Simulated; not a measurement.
{"material": "amorphous SiO₂/largely crystalline HfO₂ with an oxide layer of 50% Dy and 50% Gd, at 3.6×10¹⁴ cations/cm²", "family": "thinner and thicker dipole layers between amorphous silica and largely crystalline hafnia", "design": {"dopant": "Dy", "codopant": "Gd", "share": 50, "cations": 4}, "added_cations_1e14_per_cm2": {"Dy": 1.81, "Gd": 1.81}, "method": "Learned potentials made this structure. NEP89 quenched the two films, and PET-MAD relaxed them, and then, with every mass set to 25 u, melted the middle of the stack at 5000 K, held it at 3200 K for 4.5 ps, cooled it to 1400 K in 9 ps and then to 100 K, and relaxed it. r²SCAN in VASP at 420 eV (PAW, Γ point, dipole correction) then relaxed it for up to 12 steps, towards 0.12 eV/Å. Atoms tagged 0 stayed where the potentials put them, and those tagged 2 moved as one body. A threshold shift is the vacuum step of a blank, which is the same stack with a layer of HfO₂, less this stack's. The learned potential is poor for open 4f shells, so it melted Y in place of Dy, and only the DFT relaxation tells the two apart. There Dy is trivalent, with its 4f electrons held in the core, so their levels are left out of the gap. The learned potential is poor for open 4f shells, so it melted Y in place of Gd, and only the DFT relaxation tells the two apart. There Gd is trivalent, with its 4f electrons held in the core, so their levels are left out of the gap. Our DFT code has no PAW file of Eu, Gd or Yb with 4f in the core, so VASP calculated these cells. The undoped ones are our DFT code's. The blank's layer has as many cations as this one. What HSE06 adds to the blank is taken from a blank with eight. No cell was tested for whether bonds still join the silica to the hafnia.", "check_against_measurements": "At this dose the method failed its check. With La, Al and Y, mean shifts from the blank were 0.165 V off, where predicting no shift gives 0.166, though the three came out in the measured order. From the stack with no layer, which wasn't the check's zero, they were 0.05 V off. The measured values were interpolated or scaled from other doses, and the other elements and quantities are unchecked at this one. Measured with Dy alone, in other stacks: about −0.25 V from a 1 nm cap, of which an unknown share reached the interface (Van Elshocht et al., Journal of Vacuum Science and Technology B 27, 209, 2009). Measured with Gd alone, in other stacks: about −0.35 V from a cap of unknown dose, though +0.11 V without the gate's silicon overlayer (Caraveo-Frescas et al., Applied Physics Letters, 2012).", "limits": "There is no silicon channel, gate metal or fixed charge, and the layer was put at the interface by hand. The potentials have no explicit long-range electrostatics. PET-MAD's energies favour large dipoles more than r²SCAN's do, so it probably exaggerates differences between layers. The slab's free faces can set its gap. The melt's height is fixed by an assumed volume for each oxide, which the added thickness mostly repeats.", "note": "This is one small glass. Its step scatters from glass to glass by 0.6 to 1.2 V, depending on the layer, so only the mean of many is a prediction. A state's shares are of its weight inside VASP's PAW spheres, and another division would give other shares.", "caution": "Some of these results are doubtful; see the notes after them.", "zero_of_the_shifts": "The blank only adds HfO₂ to HfO₂, which should shift nothing, yet its vacuum step lies 0.21 ± 0.05 V from that of the stack with no layer, for an unknown cause. So the zero of these shifts is unsure by about that much, and those from the blank were mostly more negative than the measured ones.", "threshold_shift_of_all_cells_V": {"mean": -0.305, "standard_error": 0.072, "cells": 127, "mean_from_the_stack_with_no_layer": -0.09}, "r2SCAN": {"vacuum_step_hafnia_less_silica_eV": -1.151, "slab_gap_eV": 4.431, "highest_filled_state_shares": {"O": 0.92, "Si": 0.0, "Hf": 0.07, "Gd": 0.0, "Dy": 0.0}, "lowest_empty_state_shares": {"O": 0.23, "Si": 0.06, "Hf": 0.64, "Gd": 0.03, "Dy": 0.04}, "threshold_shift_V": -0.26, "largest_force_left_eV_per_angstrom": 0.14, "dopants": {"Dy": {"effective_coordination_number": 5.03, "oxygen_bond_angstrom": 2.26, "share_of_its_oxygens_on_Si": 0.22, "share_of_its_oxygens_on_Hf": 0.78}, "Gd": {"effective_coordination_number": 5.68, "oxygen_bond_angstrom": 2.311, "share_of_its_oxygens_on_Si": 0.3, "share_of_its_oxygens_on_Hf": 0.7}}, "Si_O_Si_bridges": 46, "oxygens_on_one_Si": 5, "O_O_bonds": 0}, "structure_from_the_learned_potentials": {"cell_angstrom": [10.5, 10.5, 28.0], "elements": "O Si O Si O O Si Si O Si O Si O O O O Si O O O O Si Si O O O Si O O O O O Si O O O O Si O O O O Si O O Si Si Si O O O Si O O Si O O O O O O Si Si O O O O O Si Si Si Si O Hf O O Hf O O O Hf Hf O O O Hf O Hf O Hf O O Hf O O O O Hf O O O O O Hf Hf O O Hf Hf O O Hf Hf O Hf O O Hf O O O O O O O O Hf O Hf O Hf O O O O O O Hf O O O Hf Hf Hf O Gd Dy O Gd O Dy O O O", "tags": "0011100001111100010101111001100101010111011010111111001101100000000000111122222221121211112122221211111121212222222221211112222111221212111121111111111111", "positions_angstrom": [[10.264, 2.8, 5.433], [2.263, 7.018, 6.978], [6.914, 2.282, 14.234], [6.336, 1.526, 12.915], [5.849, 5.481, 12.278], [3.798, 2.827, 8.222], [10.419, 5.594, 7.473], [8.931, 3.667, 5.942], [3.517, 6.931, 5.974], [5.209, 8.281, 14.746], [4.894, 1.143, 10.046], [4.151, 2.563, 9.762], [8.154, 4.57, 11.804], [4.053, 8.968, 9.889], [2.628, 7.058, 8.558], [5.298, 7.05, 7.798], [6.586, 6.3, 8.39], [10.418, 0.533, 13.902], [7.691, 7.498, 8.456], [8.852, 6.512, 10.541], [1.378, 5.684, 6.794], [0.444, 1.237, 12.543], [6.547, 8.984, 12.282], [9.015, 2.647, 9.927], [0.574, 0.298, 11.172], [4.754, 1.205, 6.281], [3.985, 2.627, 6.618], [6.354, 9.506, 10.762], [1.88, 1.983, 12.962], [5.816, 10.239, 8.252], [1.142, 0.468, 6.063], [5.244, 8.598, 13.146], [9.658, 3.0, 8.503], [4.687, 1.83, 12.784], [2.437, 2.69, 6.07], [3.573, 4.228, 12.519], [10.167, 6.987, 8.25], [7.438, 6.055, 11.326], [4.842, 3.948, 10.281], [6.923, 10.457, 13.032], [7.506, 3.908, 5.156], [1.665, 8.41, 10.576], [5.24, 10.076, 9.756], [3.308, 9.922, 7.373], [9.726, 2.418, 12.398], [5.055, 7.336, 6.211], [0.626, 9.574, 10.032], [9.075, 7.522, 9.324], [6.44, 5.929, 9.97], [7.131, 2.168, 11.64], [9.619, 8.957, 9.883], [4.504, 5.111, 11.394], [1.452, 8.335, 6.469], [1.031, 9.946, 8.47], [3.03, 7.699, 9.996], [2.881, 2.417, 10.752], [5.306, 8.948, 5.987], [3.64, 6.441, 10.908], [7.382, 7.564, 12.208], [5.923, 6.235, 5.346], [10.247, 4.506, 8.655], [1.723, 9.815, 7.048], [6.281, 4.722, 5.917], [6.855, 5.044, 7.406], [4.933, 3.802, 5.989], [8.547, 2.899, 7.325], [9.44, 5.187, 6.252], [0.447, 2.175, 7.918], [0.943, 2.064, 6.348], [4.836, 10.209, 6.946], [3.259, 2.583, 12.334], [8.506, 3.021, 11.432], [2.475, 7.845, 16.919], [9.538, 6.104, 15.518], [0.587, 6.376, 22.781], [0.582, 8.817, 22.843], [9.336, 2.429, 22.42], [2.332, 6.425, 20.822], [4.082, 6.374, 22.779], [2.334, 1.177, 20.838], [2.333, 7.671, 22.411], [4.078, 3.912, 17.414], [0.498, 4.765, 15.482], [9.333, 9.15, 21.029], [7.646, 2.516, 18.876], [5.836, 2.429, 22.42], [5.804, 10.35, 17.325], [5.85, 1.384, 18.695], [9.136, 7.782, 16.816], [2.329, 6.732, 18.712], [5.83, 6.429, 20.822], [0.552, 7.386, 15.025], [0.586, 5.012, 21.304], [2.334, 3.895, 21.023], [7.584, 8.817, 22.844], [0.584, 3.574, 22.839], [9.307, 2.761, 16.868], [9.333, 7.673, 22.413], [0.45, 2.555, 18.91], [5.905, 2.813, 17.101], [7.416, 7.791, 18.657], [4.26, 7.807, 18.639], [2.228, 0.023, 17.173], [9.327, 6.78, 18.766], [4.084, 10.264, 21.32], [0.476, 0.064, 19.152], [9.336, 6.425, 20.826], [0.647, 3.994, 17.489], [7.585, 10.265, 21.323], [5.835, 3.9, 21.025], [7.585, 1.132, 22.797], [2.334, 2.427, 22.421], [0.584, 10.264, 21.321], [9.338, 3.895, 21.021], [7.587, 5.011, 21.302], [0.587, 1.13, 22.797], [4.082, 8.816, 22.841], [9.337, 1.282, 18.652], [4.085, 1.13, 22.796], [4.108, 2.453, 18.878], [2.28, 2.808, 17.212], [0.549, 7.806, 18.656], [3.918, 4.269, 15.434], [5.835, 9.154, 21.033], [7.587, 3.574, 22.835], [5.834, 1.181, 20.838], [5.833, 7.672, 22.411], [6.634, 8.4, 15.583], [7.531, 9.242, 17.224], [7.688, 10.46, 19.104], [4.084, 5.011, 21.304], [2.333, 9.15, 21.03], [7.569, 5.251, 19.166], [9.335, 1.176, 20.84], [0.632, 5.302, 19.174], [7.582, 6.377, 22.775], [4.171, 9.302, 15.406], [2.231, 1.362, 18.713], [2.354, 5.32, 17.299], [7.844, 4.94, 15.343], [4.083, 3.572, 22.837], [7.562, 4.021, 17.456], [3.872, 9.409, 17.364], [5.795, 6.51, 18.774], [9.378, 5.313, 17.396], [5.768, 4.803, 14.523], [0.584, 8.992, 16.665], [5.855, 5.323, 17.172], [2.482, 6.132, 15.271], [4.639, 6.748, 14.828], [8.906, 1.619, 14.984], [4.09, 5.252, 19.164], [3.995, 0.01, 19.176], [9.043, 0.079, 16.762]]}, "structure_after_r2SCAN": {"cell_angstrom": [10.5, 10.5, 28.0], "elements": "O Si O Si O O Si Si O Si O Si O O O O Si O O O O Si Si O O O Si O O O O O Si O O O O Si O O O O Si O O Si Si Si O O O Si O O Si O O O O O O Si Si O O O O O Si Si Si Si O Hf O O Hf O O O Hf Hf O O O Hf O Hf O Hf O O Hf O O O O Hf O O O O O Hf Hf O O Hf Hf O O Hf Hf O Hf O O Hf O O O O O O O O Hf O Hf O Hf O O O O O O Hf O O O Hf Hf Hf O Gd Dy O Gd O Dy O O O", "tags": "0011100001111100010101111001100101010111011010111111001101100000000000111122222221121211112122221211111121212222222221211112222111221212111121111111111111", "positions_angstrom": [[10.264, 2.8, 5.433], [2.263, 7.018, 6.978], [6.662, 2.109, 14.185], [6.143, 1.404, 12.844], [5.788, 5.41, 12.195], [3.798, 2.827, 8.222], [10.419, 5.594, 7.473], [8.931, 3.667, 5.942], [3.517, 6.931, 5.974], [4.623, 7.988, 14.345], [4.843, 1.071, 10.063], [4.122, 2.493, 9.746], [8.089, 4.471, 11.774], [4.072, 8.92, 9.874], [2.628, 7.058, 8.558], [5.298, 7.05, 7.798], [6.586, 6.3, 8.39], [10.345, 0.295, 13.8], [7.691, 7.498, 8.456], [8.788, 6.458, 10.547], [1.378, 5.684, 6.794], [0.345, 1.118, 12.512], [6.422, 8.851, 12.217], [8.976, 2.618, 9.911], [0.548, 0.267, 11.115], [4.754, 1.205, 6.281], [3.985, 2.627, 6.618], [6.398, 9.437, 10.703], [1.724, 1.97, 12.893], [5.816, 10.239, 8.252], [1.142, 0.468, 6.063], [4.978, 8.449, 12.81], [9.658, 3.0, 8.503], [4.516, 1.749, 12.714], [2.437, 2.69, 6.07], [3.502, 4.172, 12.398], [10.167, 6.987, 8.25], [7.36, 5.966, 11.324], [4.846, 3.86, 10.249], [6.735, 10.316, 13.03], [7.506, 3.908, 5.156], [1.672, 8.393, 10.575], [5.25, 10.025, 9.744], [3.308, 9.922, 7.373], [9.552, 2.229, 12.4], [5.055, 7.336, 6.211], [0.62, 9.538, 10.014], [9.064, 7.482, 9.34], [6.394, 5.889, 9.944], [7.016, 2.047, 11.607], [9.623, 8.899, 9.905], [4.467, 5.062, 11.287], [1.452, 8.335, 6.469], [1.031, 9.946, 8.47], [3.028, 7.683, 9.988], [2.8, 2.37, 10.671], [5.306, 8.948, 5.987], [3.609, 6.379, 10.825], [7.303, 7.463, 12.239], [5.923, 6.235, 5.346], [10.247, 4.506, 8.655], [1.723, 9.815, 7.048], [6.281, 4.722, 5.917], [6.855, 5.044, 7.406], [4.933, 3.802, 5.989], [8.547, 2.899, 7.325], [9.44, 5.187, 6.252], [0.447, 2.175, 7.918], [0.943, 2.064, 6.348], [4.836, 10.209, 6.946], [3.11, 2.529, 12.264], [8.397, 2.908, 11.408], [1.863, 7.483, 16.476], [8.915, 5.749, 15.148], [-0.068, 5.964, 22.327], [-0.073, 8.406, 22.389], [8.681, 2.018, 21.966], [1.678, 6.014, 20.368], [3.427, 5.963, 22.326], [1.679, 0.766, 20.384], [1.678, 7.26, 21.958], [3.399, 3.518, 17.024], [-0.158, 4.381, 15.11], [8.678, 8.738, 20.576], [7.011, 2.096, 18.418], [5.18, 2.018, 21.966], [5.178, 9.975, 16.923], [5.2, 1.007, 18.262], [8.495, 7.433, 16.44], [1.704, 6.357, 18.278], [5.175, 6.018, 20.368], [-0.107, 7.04, 14.638], [-0.069, 4.601, 20.85], [1.678, 3.484, 20.569], [6.929, 8.406, 22.391], [-0.071, 3.163, 22.385], [8.741, 2.402, 16.529], [8.678, 7.262, 21.959], [-0.171, 2.157, 18.523], [5.231, 2.474, 16.739], [6.765, 7.386, 18.25], [3.636, 7.403, 18.173], [1.611, -0.354, 16.748], [8.693, 6.415, 18.344], [3.429, 9.853, 20.867], [-0.165, -0.346, 18.718], [8.681, 6.014, 20.372], [0.005, 3.623, 17.11], [6.93, 9.854, 20.869], [5.18, 3.489, 20.571], [6.93, 0.721, 22.344], [1.679, 2.016, 21.967], [-0.071, 9.853, 20.867], [8.682, 3.484, 20.567], [6.932, 4.6, 20.848], [-0.068, 0.719, 22.343], [3.427, 8.404, 22.387], [8.72, 0.899, 18.254], [3.43, 0.718, 22.342], [3.443, 2.034, 18.458], [1.624, 2.432, 16.816], [-0.068, 7.398, 18.192], [3.242, 3.902, 15.068], [5.18, 8.742, 20.579], [6.932, 3.163, 22.381], [5.179, 0.77, 20.384], [5.178, 7.26, 21.958], [5.982, 7.982, 15.283], [6.915, 8.868, 16.863], [7.061, 10.052, 18.681], [3.428, 4.6, 20.85], [1.678, 8.739, 20.576], [6.892, 4.831, 18.718], [8.68, 0.765, 20.386], [0.005, 4.918, 18.765], [6.927, 5.966, 22.322], [3.561, 9.012, 14.957], [1.59, 0.962, 18.282], [1.702, 4.952, 16.892], [7.257, 4.625, 15.055], [3.428, 3.161, 22.383], [6.935, 3.628, 17.03], [3.245, 9.032, 16.918], [5.157, 6.114, 18.331], [8.765, 4.947, 17.024], [5.17, 4.574, 14.318], [-0.035, 8.63, 16.245], [5.202, 4.965, 16.705], [1.813, 5.777, 14.827], [3.965, 6.494, 14.3], [8.594, 1.223, 14.706], [3.459, 4.852, 18.727], [3.342, -0.408, 18.74], [8.459, -0.306, 16.381]]}, "notes_on_the_results": {"known_limit": "Where our DFT code holds a lanthanide's 4f shell in the core, it uses pslibrary's PAW files with an added f projector. That projector was set by agreement with VASP, so a repeat in VASP isn't wholly independent. "}, "run_times": ["melt and quench of 2 cells with the learned potential PET-MAD, 64 runs (154 atoms): 1,922 to 4,210 s each on 4 vCPUs (AMD EPYC, Intel Xeon).", "r²SCAN relaxation in VASP, 128 runs (154 atoms): 624 to 10,352 s each on 16 vCPUs (AMD EPYC, Intel Xeon).", "HSE06 single point in VASP, 4 runs (154 atoms): 999 to 1,909 s each on 16 vCPUs (AMD EPYC, Intel Xeon)."]}